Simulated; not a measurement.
{"formula": "LiGdPt4", "space_group": "F-43m", "property": "orbital make-up of the electronic states", "method": {"name": "r²SCAN, with Löwdin's projections of the states", "program": "our DFT code", "known_error": "In our tests on 61 crystals, our DFT code and VASP agreed within 0.05 eV on a centre and 1 point on a share nine times in ten, but another choice of orbitals often changes a share by 10 to 60% of itself, and typically moves a centre by 0.1 eV, or by 0.3 for an early metal's d and 0.7 for a metal's p."}, "notes": ["Our DFT code projects the states on free atoms' orbitals, made orthogonal by Löwdin's method, and our own script averages over energy, so counts and shares are approximate.", "A shell's centre is the mean energy of the middle 80% of its filled states, over all its element's atoms, and its marks are the means around their 10% and 90% points. Its count includes its share of the bonds, so a formally empty shell has one too.", "r²SCAN puts Gd's filled 4f states about 3 eV too high, and its empty ones too low.", "Energies are from the Fermi level, and states are counted down to −12 eV, or −17 for Gd 5d. A shell may have gaps between its marks, so its centre is a mean and needn't be a level. Weight in a distant band can pull a mark far out, and the centre too.", "Densities of states are of both spins, and are converged to about 5%, except beside narrow peaks and in dips. Those at the Fermi level are averaged over about 0.1 eV, so beside a steep edge they take in its tail.", "The rest of the states lies in shells that aren't named, such as most elements' outer s, or in no orbital, as between the atoms. Most metals' empty p shells aren't projected on, so their neighbours' counts and shares take in part of that weight.", "The d shell of Gd is wide enough to take in part of the neighbours' states, so its weight in the filled states and at the Fermi level can be too high.", "These states are calculated without spin–orbit coupling, which would split Gd 4f and Pt 5d.", "The remaining notes are on the crystal's structure and ground state.", "r²SCAN can choose the wrong magnetic order in a metal."], "structure": {"cell": {"a": 7.53}, "sites": [["Li", "4a", 0, 0, 0], ["Gd", "4c", 0.25, 0.25, 0.25], ["Pt", "16e", 0.6255, 0.6255, 0.6255]], "relaxed_in": "r²SCAN", "starting_structure": "a calculated one from the Open Quantum Materials Database"}, "values": {"filled_shells": {"Gd 5d": {"electrons_per_atom": 2.1, "centre_eV": -3.26, "lower_mark_eV": -5.8, "upper_mark_eV": -0.5}, "Gd 4f": {"electrons_per_atom": 7.1, "centre_eV": -5.42, "lower_mark_eV": -5.5, "upper_mark_eV": -5.2}, "Pt 5d": {"electrons_per_atom": 9.0, "centre_eV": -3.54, "lower_mark_eV": -5.8, "upper_mark_eV": -1.4}}, "states_at_the_fermi_level_per_eV_per_atom": 0.75, "mean_states_per_eV_per_atom_in_ranges_from_the_fermi_level": {"−1.5 to 0 eV": 0.54, "−0.3 to 0 eV": 0.51, "0 to 0.3 eV": 0.7, "0 to 1.5 eV": 0.49}, "shares_at_the_fermi_level_percent": {"Pt 5d": 55, "Gd 5d": 17, "Gd 4f": 1, "the rest": 28}, "states_at_the_fermi_level_per_eV_per_atom_of_its_element": {"Gd 5d": 0.75, "Gd 4f": 0.034, "Pt 5d": 0.62}}, "ground_state": {"method": "r²SCAN", "program": "our DFT code", "energy_above_hull_meV_per_atom": 0, "magnetic_order": "ferromagnetic"}, "notes_on_the_results": {"notes": ["Within 1.5 eV of the Fermi level the density of states, per eV and atom and averaged over about 0.1 eV, is highest (1.11) at −1.40 eV. Within 1.5 eV of the Fermi level it is lowest (0.26) at +0.70 eV."]}, "run_times": {"this_property": ["Our DFT code, r²SCAN single point with density of states (6 atoms, 8×8×8 k-mesh, 15×15×15 k-mesh for the density of states, spin-polarised): 2.0 min on 4 vCPUs (Intel Xeon)."]}}